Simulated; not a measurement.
{"formula": "Y3Ag3ZrTe8", "space_group": "R-3m", "property": "effective masses", "method": {"name": "r²SCAN+rVV10 without spin–orbit coupling or phonons, as the bare bands' conductivity masses, averaged over each edge's carriers at 300 K", "program": "The DFT code and BoltzTraP2 26.3.1", "known_error": "In our tests against HSE06 with spin–orbit coupling, r²SCAN's mean masses were 8% off for the electrons of 12 semiconductors and 13% off for the holes of nine, which were mostly too light."}, "notes": ["A carrier's mass is the harmonic mean over directions.", "The distance to the next band is the least at one k-point, among the states within 0.1 eV of the edge.", "Spin–orbit coupling on its heavy atoms can change the masses markedly.", "Spin–orbit coupling splits a degenerate valence top, and can make the holes' density-of-states mass lighter.", "Coordinates of k are in the reciprocal axes of the conventional cell.", "The remaining notes are on the crystal's structure and ground state.", "r²SCAN+rVV10 puts Cu's and Ag's filled d levels too high, so such a compound's gap is typically 0.6 to 1.1 eV too narrow, and can close.", "With spin–orbit coupling a gap in r²SCAN+rVV10 is usually too narrow, so it needn't be nearer the real one than the gap without."], "values": {"electron_mass_mₑ": 0.65, "electron_masses_by_direction_mₑ": {"in the ab plane": 0.76, "along c": 0.51}, "electron_density_of_states_mass_mₑ": 1.0, "effective_density_of_conduction_states_at_300_K_per_cm3": 2.6e+19, "conduction_bottom_at": "Γ", "distance_to_the_next_conduction_band_eV": 0.0, "hole_mass_mₑ": 0.3, "hole_masses_by_direction_mₑ": {"in the ab plane": 0.23, "along c": 0.9}, "hole_density_of_states_mass_mₑ": 0.66, "effective_density_of_valence_states_at_300_K_per_cm3": 1.3e+19, "valence_top_at": "zone-boundary point k = (0, 0, 1.5)", "distance_to_the_next_valence_band_eV": 0.0}, "structure": {"cell": {"a": 8.616, "c": 21.084}, "sites": [["Ag", "9d", 0.5, 0, 0.5], ["Y", "9e", 0.5, 0, 0], ["Zr", "3a", 0, 0, 0], ["Te", "6c", 0, 0, 0.2474], ["Te", "18h", 0.1605, 0.8395, 0.082]], "relaxed_in": "r²SCAN+rVV10", "starting_structure": "a calculated one from the Alexandria database"}, "ground_state": {"method": "r²SCAN+rVV10", "program": "dft", "energy_above_hull_meV_per_atom": 72, "magnetic_order": "none"}, "notes_on_the_results": {"notes": ["Two bands meet at the conduction bottom, to within 5 meV.", "Two bands meet at the valence top, to within 5 meV."]}, "run_times": {"this_property": ["r²SCAN+rVV10 single point with band energies, 6 runs (15 atoms, 4×4×4 k-mesh): from 9 s (bands at 19 k-points) to 39 s (bands at 320 k-points) on 16 vCPUs (AMD EPYC), summing to 2.7 min.", "BoltzTraP2, band interpolation and Boltzmann transport (15 atoms, 6 bands, 619 irreducible k-points): 10 s on 4 vCPUs (AMD EPYC).", "Together these used 44 vCPU-minutes."]}}